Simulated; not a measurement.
{"film": "amorphous ZrSiO₄", "guest": "Au", "method": "Plane-wave PAW DFT in our DFT code, at Γ, in fixed periodic cells with one added atom of the guest. Many starts were proposed by a learned potential, and r²SCAN found every structure here, with a cutoff of 330 eV, coarse grids and a held total spin. Energies are single points at those structures, with a free spin and the program's search for lower electronic states, in r²SCAN, r²SCAN+rVV10 and PBEsol at 570 eV, and in HSE06 and DD-PBE0 at 510 eV. (The cutoffs are smooth, and the program's warnings quote their upper ends, 10% higher.) Another method may prefer another site, spin or path than r²SCAN's. DD-PBE0 is PBE0 with 1/ε∞ of exact exchange, here 0.3. A full shell with a wide gap was tested for a magnetic state only in r²SCAN. There is no spin–orbit coupling, and no thermal or zero-point term. A cell's highest filled and lowest empty Kohn–Sham levels are given where they lie at the guest, shifted for its images, which can put them outside the gap.", "cells": "The film is modelled by 6 periodic cells, with no surface, which were chosen from 8 for a low energy, a wide gap and few dangling bonds. First the learned potential PET-MAD-S 1.6 quenched them from the melt at a median rate of about 70 K/ps, with springs to keep hot anions from pairing. r²SCAN, in an earlier build of our DFT code, then aged each by keeping whichever of over 100 local disturbances lowered it, and r²SCAN+rVV10 relaxed it to zero stress. This record uses 2 of them.", "check_against_measurements": "We found no measured energy of solution or charge level to check these against. Ten ions' bonds in silica, two silicate glasses and As₂Se₃ were a mean of 3.7% from those in X-ray absorption, and mostly too long, which missed our mark of 3%. The measured ions have compensating charges nearby, which these lack, and six are in a glass of another composition.", "known_errors": "Cells scatter by a median 0.14 eV, and in 10 trials another seed's first search moved the stablest energy by a mean of 0.15 eV (each about 6% of a typical one), and at worst by 0.65 eV. In cells four times as large, 9 energies at charge +1 moved by a mean of 0.02 eV (about 1%), 16 at +2 by 0.10 eV (2%), and 10 at higher charges by 0.25 eV (5%), and at worst by 0.53 eV. About a tenth of charged sites have a potential that is centred away from the guest, and can be further off. VASP's r²SCAN, at the same structures, differed from 21 energies of solution by a mean of 0.04 eV (1.5%). A search twice as hard found a site over 0.1 eV lower for 16 of 81 charges, and ended that much higher for 3. Real films have rarer and deeper sites, and other defects, than a few small cells do, and their density may differ.", "film_alone": {"atoms_in_a_cell": {"O": 72, "Si": 18, "Zr": 18}, "density_g_per_cm3": 3.84, "r²SCAN_permittivity_at_Γ_as_a_median_of_three_cells": {"static": 10.43, "optical": 3.29}, "gap_at_Γ_eV": {"r²SCAN": 4.34, "r²SCAN+rVV10": 4.32, "PBEsol": 3.81, "HSE06": 5.51, "DD-PBE0": 6.78}}, "definitions": "An energy of solution is that of moving one atom from its own crystal (fcc Au, relaxed in each semilocal method on a dense mesh), or from the vacuum, to the lowest site found in a cell. Any electrons go to or from the middle of that method's gap. A real contact sets another Fermi level, and each eV higher adds the charge × 1 eV, so a negative energy needn't mean that the metal dissolves. A charge is the whole cell's, and needn't be the guest's oxidation state. Its images are corrected by Kumagai and Oba's scheme. Charges from −1 to +3 were tried. A learned potential relaxed over 100 starts in a cell, in its voids and its bonds, and at each charge r²SCAN relaxed the lowest few and some others. In cell 1 r²SCAN also started from low sites found there for Ta, Al and Ru. In cell 2 r²SCAN also started from low sites found there for Ag, Mo and Rh. The guest replaces no atom, so a slow reaction with the film could end lower. A charge has values only if r²SCAN leaves no loose electron, hole or spin in the film in at least half of the cells, though the film's own bonds may take up or give a pair of electrons. A level under 0 or over the gap lies in a band. Two of the film's atoms count as bonded up to 0.33 Å over their covalent radii's sum, unless both are Si, Ge, B or P and they share two or more N, O or C neighbours. A bond is listed as broken or made only if their distance also changes by over 0.5 Å, and a metal's contacts with metals, Si or Ge aren't listed.", "stablest_charge_at_mid-gap": {"r²SCAN": "+1", "r²SCAN+rVV10": "+1", "PBEsol": "+1", "HSE06": "+1", "DD-PBE0": "+1"}, "its_mean_energy_of_solution_eV": {"from_its_crystal": {"r²SCAN": 1.23, "r²SCAN+rVV10": 1.17, "PBEsol": 1.45}, "from_the_free_atom": {"r²SCAN": -2.19, "r²SCAN+rVV10": -2.65, "PBEsol": -2.28, "HSE06": -1.78, "DD-PBE0": -1.87}}, "references'_moments_μB": {"the_free_atom": 1.0}, "mean_charge_levels_over_the_valence_edge_eV": {"r²SCAN": {"+3/+1": 0.48, "+1/−1": 2.77}, "r²SCAN+rVV10": {"+3/+1": 0.5, "+1/−1": 2.75}, "PBEsol": {"+3/+1": 0.41, "+1/−1": 2.43}, "HSE06": {"+3/+1": 1.12, "+1/−1": 3.68}, "DD-PBE0": {"+3/+1": 1.76, "+1/−1": 4.43}}, "methods_agree_on": {"the_stablest_charge": true, "the_sign_from_its_crystal": true, "the_sign_from_the_free_atom": true}, "by_charge": {"−1": {"mean_from_its_crystal_eV": {"r²SCAN": 2.43, "r²SCAN+rVV10": 2.34, "PBEsol": 2.5}, "mean_from_the_free_atom_eV": {"r²SCAN": -1.0, "r²SCAN+rVV10": -1.47, "PBEsol": -1.24, "HSE06": 0.08, "DD-PBE0": 0.2}, "r²SCAN_lowest_sites": {"cell 1": {"from_its_crystal_eV": 2.41, "charge_correction_in_that_eV": 0.18, "film's_bonds_changed": {"broken": {"Zr–O": 1, "Si–O": 1}, "made": {"Zr–O": 4}}, "neighbours_Å": "Si 2.21, O 2.23", "guest's_Bader_charge_e": -0.62, "cell's_moment_μB": 0, "highest_filled_level": {"over_the_film's_valence_edge_eV": 1.65, "share_on_the_guest": 0.52}, "atoms_within_3.6_Å_of_the_guest_xyz": "Si -0.46 1.93 0.98; O 0.94 -2.01 -0.30; Si 2.42 -1.31 -0.36; O -2.07 -0.83 -1.76; O -0.33 1.67 2.59; O 2.72 -0.20 -1.56; O 3.03 -0.62 0.95; O -3.00 -0.52 1.10; O -1.95 2.52 0.63; O -1.76 -2.71 0.77; O -1.57 2.24 -1.91; O 1.90 2.25 -1.58; O 0.63 3.18 0.81; Si -2.25 -1.67 1.96; O -0.99 -1.39 2.99; Zr -0.38 -3.54 -0.39"}, "cell 2": {"from_its_crystal_eV": 2.44, "charge_correction_in_that_eV": 0.11, "film's_bonds_changed": {"broken": {"Si–O": 1}, "made": {"Zr–O": 1}}, "neighbours_Å": "Si 2.29, O 2.45, Zr 3.06", "guest's_Bader_charge_e": -0.58, "cell's_moment_μB": 0, "highest_filled_level": {"over_the_film's_valence_edge_eV": 1.11, "share_on_the_guest": 0.5}, "atoms_within_3.6_Å_of_the_guest_xyz": "Si -0.69 -1.07 1.91; O 1.15 0.20 -2.15; O -2.69 -0.04 -1.36; O 0.39 -0.40 2.98; Zr 0.62 1.66 2.50; O 2.07 1.97 1.19; O -0.63 -2.70 1.62; O -2.14 -0.74 2.56; O -0.51 -2.35 -2.61"}}}, "0": {"mean_from_its_crystal_eV": {"r²SCAN": 2.64, "r²SCAN+rVV10": 2.56, "PBEsol": 2.77}, "mean_from_the_free_atom_eV": {"r²SCAN": -0.79, "r²SCAN+rVV10": -1.26, "PBEsol": -0.96, "HSE06": -0.04, "DD-PBE0": -0.03}, "r²SCAN_lowest_sites": {"cell 1": {"from_its_crystal_eV": 2.65, "film's_bonds_changed": {"made": {"Zr–O": 1}}, "neighbours_Å": "O 2.25, Zr 2.97", "guest's_Bader_charge_e": 0.01, "cell's_moment_μB": 1.0, "guest's_Hirshfeld_moment_μB": 0.47, "highest_filled_level": {"over_the_film's_valence_edge_eV": 2.34, "share_on_the_guest": 0.46}, "lowest_empty_level": {"over_the_film's_valence_edge_eV": 3.28, "share_on_the_guest": 0.46}, "atoms_within_3.6_Å_of_the_guest_xyz": "O -0.85 0.39 2.04; O -0.83 -2.40 -0.71; O -1.05 0.75 -2.42; Zr -0.12 2.22 1.77; O 1.61 -0.76 2.24; Zr -1.67 2.21 -1.07; O -3.04 0.54 -0.75; O 0.02 3.18 -0.19; O 3.05 -0.64 -1.01; O 1.61 0.51 -2.82; O -0.52 -2.21 2.60; O -2.21 2.51 0.95; Si 0.24 1.13 -3.35; Si 2.42 -0.88 -2.51"}, "cell 2": {"from_its_crystal_eV": 2.63, "film's_bonds_changed": {"made": {"Si–O": 1}}, "neighbours_Å": "O 2.38, O 2.58, Zr 2.87", "guest's_Bader_charge_e": 0.02, "cell's_moment_μB": 1.0, "guest's_Hirshfeld_moment_μB": 0.56, "highest_filled_level": {"over_the_film's_valence_edge_eV": 1.9, "share_on_the_guest": 0.54}, "lowest_empty_level": {"over_the_film's_valence_edge_eV": 2.9, "share_on_the_guest": 0.56}, "atoms_within_3.6_Å_of_the_guest_xyz": "O 1.86 -0.35 -1.44; O 0.67 -0.62 2.42; Zr -1.83 0.69 -2.10; O -1.04 2.39 -1.55; O -2.85 -0.83 -1.14; O -0.43 -0.46 -3.31; O 0.26 2.91 1.82; Zr 1.07 1.27 3.04; O 0.09 -2.88 -1.93; O 2.62 1.55 1.85; Zr 1.32 -1.69 -2.86"}}}, "+1": {"mean_from_its_crystal_eV": {"r²SCAN": 1.23, "r²SCAN+rVV10": 1.17, "PBEsol": 1.45}, "mean_from_the_free_atom_eV": {"r²SCAN": -2.19, "r²SCAN+rVV10": -2.65, "PBEsol": -2.28, "HSE06": -1.78, "DD-PBE0": -1.87}, "r²SCAN_lowest_sites": {"cell 1": {"from_its_crystal_eV": 1.3, "charge_correction_in_that_eV": 0.12, "film's_bonds_changed": "none", "neighbours_Å": "O 2.09, O 2.10", "guest's_Bader_charge_e": 0.52, "cell's_moment_μB": 0, "highest_filled_level": {"over_the_film's_valence_edge_eV": 0.39, "share_on_the_guest": 0.68}, "atoms_within_3.6_Å_of_the_guest_xyz": "O 1.08 -1.41 -1.10; O -1.19 1.43 0.97; O -2.77 0.23 -0.95; O 2.21 1.16 -1.73; O -1.64 -2.63 0.94; Si -0.98 1.84 2.55; Si 1.93 -2.69 -0.48; O 0.40 1.27 3.08; O 2.43 -0.26 2.34; O 0.48 0.09 -3.38; Zr -3.17 -1.33 0.39; O 0.90 -3.31 0.61; O 0.19 -1.35 3.31"}, "cell 2": {"from_its_crystal_eV": 1.17, "charge_correction_in_that_eV": 0.12, "film's_bonds_changed": "none", "neighbours_Å": "O 1.98, O 2.03", "guest's_Bader_charge_e": 0.53, "cell's_moment_μB": 0, "highest_filled_level": {"over_the_film's_valence_edge_eV": 0.43, "share_on_the_guest": 0.67}, "atoms_within_3.6_Å_of_the_guest_xyz": "O 0.39 0.99 1.67; O -0.17 -0.85 -1.84; Si 0.87 0.17 -2.64; O -1.48 -1.08 2.30; O 2.28 0.31 -1.96; O 1.79 2.53 -0.34; Zr -1.18 0.75 3.03; O -1.92 2.36 1.64; O 0.07 1.45 -3.16; O 3.32 0.69 1.07"}}}, "+2": {"mean_from_its_crystal_eV": {"r²SCAN": 3.06, "r²SCAN+rVV10": 2.98, "PBEsol": 3.19}, "mean_from_the_free_atom_eV": {"r²SCAN": -0.37, "r²SCAN+rVV10": -0.84, "PBEsol": -0.54, "HSE06": 0.01, "DD-PBE0": -0.1}, "r²SCAN_lowest_sites": {"cell 1": {"from_its_crystal_eV": 3.01, "charge_correction_in_that_eV": 0.43, "film's_bonds_changed": {"broken": {"Si–O": 1}, "made": {"Si–O": 1, "Zr–O": 2}}, "neighbours_Å": "O 2.08, O 2.09, O 2.30", "guest's_Bader_charge_e": 0.92, "cell's_moment_μB": 1.0, "guest's_Hirshfeld_moment_μB": 0.54, "highest_filled_level": {"over_the_film's_valence_edge_eV": -0.15, "share_on_the_guest": 0.43}, "lowest_empty_level": {"over_the_film's_valence_edge_eV": 0.94, "share_on_the_guest": 0.53}, "atoms_within_3.6_Å_of_the_guest_xyz": "O -1.60 0.62 -1.18; O 1.76 -0.45 1.03; O -1.60 0.53 1.56; O -0.37 -2.39 -1.30; O 1.18 2.26 1.17; O 0.36 0.61 -3.00; Si -1.14 1.20 -2.65; Si 2.15 -2.04 1.36; O 1.18 -3.08 0.61; Zr -0.82 2.62 1.98; O -2.87 -1.79 -0.73; Zr -3.49 -0.17 0.34; Si -1.87 -2.43 -1.86"}, "cell 2": {"from_its_crystal_eV": 3.11, "charge_correction_in_that_eV": 0.56, "film's_bonds_changed": {"made": {"Zr–O": 1}}, "neighbours_Å": "O 1.96, O 2.07, O 2.50", "guest's_Bader_charge_e": 0.97, "cell's_moment_μB": 1.0, "guest's_Hirshfeld_moment_μB": 0.55, "lowest_empty_level": {"over_the_film's_valence_edge_eV": 0.3, "share_on_the_guest": 0.54}, "atoms_within_3.6_Å_of_the_guest_xyz": "O 0.33 1.09 1.59; O -0.42 -0.75 -1.88; O 1.88 0.35 -1.62; O -1.48 -0.92 1.96; Si 0.68 0.24 -2.67; O 1.68 2.67 -0.37; Zr -1.28 0.87 3.00; O 3.22 0.81 1.04; O -1.99 2.46 1.61; O -0.02 1.55 -3.24"}}}, "+3": {"mean_from_its_crystal_eV": {"r²SCAN": 4.61, "r²SCAN+rVV10": 4.5, "PBEsol": 4.45}, "mean_from_the_free_atom_eV": {"r²SCAN": 1.18, "r²SCAN+rVV10": 0.68, "PBEsol": 0.72, "HSE06": 1.48, "DD-PBE0": 1.39}, "r²SCAN_lowest_sites": {"cell 1": {"from_its_crystal_eV": 4.38, "charge_correction_in_that_eV": 1.05, "film's_bonds_changed": {"broken": {"Zr–O": 2}, "made": {"Zr–O": 4}}, "neighbours_Å": "O 1.96, O 1.99, O 2.05, O 2.08", "guest's_Bader_charge_e": 1.23, "cell's_moment_μB": 0, "lowest_empty_level": {"over_the_film's_valence_edge_eV": 1.37, "share_on_the_guest": 0.42}, "atoms_within_3.6_Å_of_the_guest_xyz": "O 0.84 0.72 1.62; O 1.74 0.39 -0.88; O -1.75 -0.24 1.03; O -0.28 -0.71 -1.94; Si 1.24 -0.22 -2.36; O 0.03 -2.54 1.12; O -1.13 2.64 0.90; Zr -1.02 1.33 2.68; Si -3.15 -0.67 0.17; Zr 2.80 1.36 1.18; O -2.66 -1.79 -0.91"}, "cell 2": {"from_its_crystal_eV": 4.83, "charge_correction_in_that_eV": 1.21, "film's_bonds_changed": "none", "neighbours_Å": "O 2.01, O 2.06, O 2.07, O 2.10", "guest's_Bader_charge_e": 1.25, "cell's_moment_μB": 0, "lowest_empty_level": {"over_the_film's_valence_edge_eV": 0.81, "share_on_the_guest": 0.41}, "atoms_within_3.6_Å_of_the_guest_xyz": "O -0.71 1.27 1.39; O 1.30 -0.26 1.58; O -1.47 0.62 -1.33; O 0.69 -1.42 -1.39; Si -0.14 2.80 1.02; Si 1.92 -0.72 -2.26; O -0.25 3.00 -0.54; Zr -0.10 -0.38 3.18; O 2.82 1.59 -0.15; O -0.56 -2.14 2.41; O 1.29 0.54 -3.00; Zr -2.72 -0.72 -2.16"}}}}, "run_times": ["the guest's starting places, by geometry alone, 2 runs: 7 to 9 s each on 4 vCPUs (AMD EPYC 9755).", "relaxations with a learned potential, and not DFT, 20 runs (109 atoms): 5 to 25 s each on one shared H100.", "relaxations at each charge, in r²SCAN at the searches' cutoff, in our DFT code, 2 runs (109 atoms): 143 to 144 s each on one H100.", "relaxations at each charge, in r²SCAN at the searches' cutoff, in our DFT code, 10 runs (109 atoms): 274 to 1,229 s each on 4 vCPUs (AMD EPYC 9755).", "single points in r²SCAN, then r²SCAN+rVV10, then PBEsol, with the search for lower states, in our DFT code, 12 runs (108 to 109 atoms): 109 to 288 s each on 8 vCPUs (AMD EPYC, AMD EPYC 9755).", "single points in HSE06, then DD-PBE0, with the search for lower states, in our DFT code, 2 runs (108 atoms): 16 to 18 s each on one H200.", "relaxations of the film with the guest taken out, in r²SCAN at the searches' cutoff, in our DFT code, 2 runs (108 atoms): 290 to 637 s each on 4 vCPUs (AMD EPYC 9755).", "single points in r²SCAN, with the search for lower states, in our DFT code, 2 runs (108 atoms): 79 to 97 s each on 8 vCPUs (AMD EPYC 9755).", "single points in HSE06, then DD-PBE0, with the search for lower states, in our DFT code, 10 runs (109 atoms): 16 to 45 s each on one H100.", "the free atom in r²SCAN, in our DFT code (1 atoms): 26 s on 8 vCPUs (AMD EPYC).", "the free atom in r²SCAN+rVV10, in our DFT code (1 atoms): 33 s on 8 vCPUs (AMD EPYC).", "the free atom in PBEsol, in our DFT code (1 atoms): 16 s on 8 vCPUs (AMD EPYC).", "the free atom in HSE06, in our DFT code (1 atoms): 22 s on 8 vCPUs (AMD EPYC).", "the free atom in DD-PBE0, in our DFT code (1 atoms): 97 s on 8 vCPUs (Intel Xeon).", "the guest's own crystal, relaxed in r²SCAN, in our DFT code (1 atoms): 10 s on 8 vCPUs (AMD EPYC).", "the guest's own crystal, relaxed in r²SCAN+rVV10, in our DFT code (1 atoms): 11 s on 8 vCPUs (AMD EPYC).", "the guest's own crystal, relaxed in PBEsol, in our DFT code (1 atoms): 8 s on 8 vCPUs (AMD EPYC)."]}